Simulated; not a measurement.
{"formula": "Sn2P2S6", "space_group": "Pc", "property": "lattice thermal conductivity", "of": {"temperature_K": 600}, "method": {"name": "the phonons' Boltzmann equation with three-phonon, four-phonon and isotope scattering, and wave-like tunnelling between branches, on forces from r²SCAN+rVV10", "program": "The DFT code, phono3py 4.13 and FourPhonon 1.3, with our own scripts for the force constants", "known_error": "In our tests near 300 K, some in PBEsol, crystals that were too anharmonic for this method or had imaginary modes came out at 0.3 to 4 times the measured value."}, "notes": ["An element's sites are numbered in the order in which the structure lists them.", "Wavevectors q are in the reciprocal axes of the conventional cell.", "The values leave out spin–orbit coupling.", "The remaining notes are on the crystal's structure and ground state.", "The gap in r²SCAN+rVV10 is typically 20 to 30% too narrow, by our tests."], "caution": "Some of these results are doubtful; see the notes after them.", "structure": {"cell": {"a": 6.541, "b": 7.46, "c": 11.526, "beta": 123.87}, "sites": [["Sn", "2a", 0, 0.1128, 0], ["Sn", "2a", 0.4479, 0.3689, 0.5081], ["P", "2a", 0.0687, 0.3649, 0.6446], ["P", "2a", 0.3227, 0.1444, 0.7764], ["S", "2a", 0.0957, 0.0539, 0.259], ["S", "2a", 0.3021, 0.4452, 0.1553], ["S", "2a", 0.4797, 0.0648, 0.6733], ["S", "2a", 0.5567, 0.2394, 0.971], ["S", "2a", 0.8394, 0.2515, 0.4547], ["S", "2a", 0.8964, 0.4525, 0.7353]], "relaxed_in": "r²SCAN+rVV10", "starting_structure": "a measured one from the Crystallography Open Database"}, "values": {"conductivity_W_per_m_K": null}, "measured": ["The measured thermal conductivity of the lattice is 0.58 W/(m K), along a, at 300 K, from the thermal diffusivity, on a single crystal (Oleaga et al., Thermochimica Acta, 2007). In this crystal's measurements, a, b and c should be those of about 6.51, 7.49 and 11.31 Å. They haven't been renamed to suit the calculated cell, which may name its axes otherwise, as may the papers.", "The measured thermal conductivity of the lattice is 0.44 W/(m K), along b, at 300 K, from the thermal diffusivity, on a single crystal (Oleaga et al., Thermochimica Acta, 2007). In this crystal's measurements, a, b and c should be those of about 6.51, 7.49 and 11.31 Å. They haven't been renamed to suit the calculated cell, which may name its axes otherwise, as may the papers.", "Defects scatter too, so a real sample's value tends to lie below a perfect crystal's."], "ground_state": {"method": "r²SCAN+rVV10", "program": "dft", "energy_above_hull_meV_per_atom": 0, "magnetic_order": "none"}, "notes_on_the_results": {"notes": ["The conductivity isn't settled, since at 600 K the calculated widths of its phonons are on average 11.8% of their frequencies, and we trust this perturbation theory only up to 8%. The fitted force constants give no imaginary phonon.", "The solution itself came to 0.47 W/(m K), as a mean over directions. That and the figures below may be far off, and count as no values. In our tests, crystals that were too anharmonic mostly came out at 0.4 to 0.9 times their measured conductivities, but CuI at 4 times. The force constants were fitted to the forces in 142 randomly displaced supercells, with Born charges found by perturbation theory with r²SCAN.", "By direction, the solution came to 0.53 W/(m K) along a, 0.43 along b and 0.44 along c, and its principal values are 0.43, 0.43 and 0.54. The lowest lies along b.", "The heat capacity is 1.71 MJ/(m³ K). In displacements as large as classical thermal motion's, the cubic forces are 23% of the harmonic ones. The strongest bonds set that figure, which says little of a loosely held atom. Over all the modes, most of which carry little heat, the phonons' widths are on average 11.8% of their frequencies. Four-phonon collisions make 28% of the scattering of those that carry the heat.", "Half of the heat is carried by phonons below 24 cm⁻¹, and nine tenths below 67, in a spectrum that reaches 603 and whose widest gap runs from 442 to 539. Half is carried by free paths of over 13 nm, in modes that hold 0.25% of the heat capacity. Half is carried by phonons that are faster than 1.9 km/s, and half by those that live longer than 5.3 ps. These medians follow whichever modes still carry the heat, so more scattering can raise them.", "By frequency, in steps of 20 cm⁻¹ from zero, the shares of the heat are 35, 47, 6, 3, 1, 1, 1 and 1%, with 5% above 160. By branch, counted from the lowest at each wavevector, the first 6 carry 34, 28, 22, 1, 1 and 1%, and the other 54 together 13%.", "These are the 8 modes with the largest shares of the heat on this mesh of 315 wavevectors, each with its number of equivalent wavevectors, its frequency, speed and lifetime, and their joint share: branch 3 at q = (1/9, 0, −1/5), ×2, 24 cm⁻¹, 3.5 km/s, 8.6 ps, 4.8%; branch 2 at q = (1/9, 0, 0), ×2, 15 cm⁻¹, 2.2 km/s, 18 ps, 4.2%; branch 1 at q = (1/9, 0, −1/5), ×2, 12 cm⁻¹, 2.1 km/s, 20 ps, 4.0%; branch 3 at q = (0, 0, 1/5), ×2, 24 cm⁻¹, 3.3 km/s, 7.3 ps, 3.9%; branch 1 at q = (0, 0, 1/5), ×2, 15 cm⁻¹, 2.1 km/s, 14 ps, 3.0%; branch 1 at q = (0, 1/7, 0), ×2, 13 cm⁻¹, 2.0 km/s, 16 ps, 3.0%; branch 3 at q = (1/9, 0, 0), ×2, 26 cm⁻¹, 3.5 km/s, 4.8 ps, 2.8%; branch 1 at q = (1/9, 1/7, −1/5), ×4, 16 cm⁻¹, 1.8 km/s, 11 ps, 2.8%. The modes nearest Γ also stand for the longer waves that the mesh misses, so their shares, and those of the lowest frequencies, depend on the mesh. The four-phonon rates are sampled at random, so the lifetime and share of a mode that is scattered mostly that way can be far off.", "It would be 20% higher without four-phonon scattering, the same with one isotope of each element, and the same by relaxation times. Tunnelling between modes gives 54% of it, or 0.25 W/(m K), which is left out of the shares of the heat above. Our own correction for the longest sound waves, which phono3py's mesh samples poorly, gives 10% of the conductivity. In grains of 100 nm, whose walls scatter every phonon, it is 0.44 W/(m K), or 94% as much. That includes 0.25 W/(m K) of tunnelling, which was calculated again with the walls' scattering added to the modes' widths. Of the heat in those grains, tunnelling aside, half is carried below 25 cm⁻¹ and nine tenths below 90, and the lowest three branches carry 81%. With tunnelling, the conductivity within such a grain is 0.49 W/(m K) along a, 0.40 along b and 0.41 along c. Tunnelling isn't calculated again for the mean values without four-phonon scattering and with one isotope of each element, but is held at 0.25 W/(m K).", "By the fitted force constants, the lowest optical mode at Γ is 40 cm⁻¹, with 89% of its kinetic energy on Sn (59% on Sn2 and 30% on Sn1); and the lowest mode of the waves that double the cell, at q = (1/2, 1/2, 0), is 31 cm⁻¹, with 90% of its kinetic energy on Sn (51% on Sn1 and 39% on Sn2). Under 40 cm⁻¹ the fit can be off by tens of cm⁻¹, and can hide a weak instability. A mode can be low because its atoms are heavy, so these shares needn't show which atom is held most loosely.", "At 600 K its phonons are strongly damped. Heat then also shifts their frequencies, which is left out, and can change the value by a third or more.", "A separate calculation of its harmonic spectrum, by frozen waves, found no imaginary mode at its own wavevectors."]}, "run_times": {"this_property": ["Drawing of randomly displaced supercells: 3 s on 4 vCPUs (Intel Xeon).", "r²SCAN+rVV10 single point, 146 runs: from 8 s (60 atoms, 6 k-points) to 48 s (100 atoms, 2×2×2 k-mesh) on 16 vCPUs (AMD EPYC), summing to 50 min.", "r²SCAN DFPT permittivity and Born charges with their ground state (20 atoms, 36 k-points, further k-points of its own for the field's response): 56 s on 16 vCPUs (AMD EPYC).", "phono3py and FourPhonon, phonon Boltzmann transport with three-phonon scattering and randomly sampled four-phonon processes, after a fit of force constants to given forces (20 atoms, 315 three-phonon q-points): 16 min on 16 vCPUs (AMD EPYC).", "Together these used 18 vCPU-hours."]}}